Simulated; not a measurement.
{"formula": "TlIn2GaF6", "space_group": "R-3", "property": "refractive index and optical absorption", "method": {"name": "r²SCAN by independent particles, moved to HSE06's gap, without excitons, local fields, phonons or spin–orbit coupling", "program": "dft", "known_error": "In our tests on 54 crystals with direct gaps over 1.2 eV, it missed the refractive index measured below the gap by 3% on average, while Abbe numbers were about a quarter too high, and absorption near the edge was often only half the measured."}, "notes": ["The onsets share the error of HSE06's gap. In our tests on 31 oxides and halides of Zn, Cd, Ga, In, Ge, Sn or Sb, HSE06's gap was nearly always narrower than the measured one, by 0.55 eV on average.", "In our tests on five halides of Tl or Pb, HSE06's gap with the coupling was 0.4 to 1.0 eV narrower than the measured one.", "Coordinates of k are in the reciprocal axes of the conventional cell.", "The remaining notes are on the crystal's structure and ground state.", "Without spin–orbit coupling, the gap in r²SCAN of a halide of Tl or Pb is typically about 10% too narrow.", "With spin–orbit coupling a gap in r²SCAN is usually too narrow, so it needn't be nearer the real one than the gap without."], "caution": "Some of these results are doubtful; see the notes after them.", "values": {"refractive_index_at_long_wavelengths": 1.95, "electronic_permittivity": 3.82, "refractive_index_at_589_nm": 2.06, "refractive_index_at_589_nm_by_polarisation": {"across c": 1.94, "along c": 2.28}, "birefringence_at_long_wavelengths": 0.263, "birefringence_at_589_nm": 0.347, "abbe_number": 12, "onset_of_direct_absorption_at_1_per_μm_eV": 3.67, "onset_above_band_gap_eV": 0.25, "onset_of_direct_absorption_at_10_per_μm_eV": 3.72, "direct_absorption_at_589_nm_per_μm": 0, "efficiency_of_an_ideal_solar_cell_0.5_μm_thick_by_direct_absorption_percent": 0.6}, "structure": {"cell": {"a": 6.823, "c": 13.259}, "sites": [["Tl", "3a", 0, 0, 0], ["In", "6c", 0, 0, 0.2617], ["Ga", "3b", 0, 0, 0.5], ["F", "18f", 0.0248, 0.2304, 0.5891]], "relaxed_in": "r²SCAN", "starting_structure": "a calculated one from the Alexandria database"}, "ground_state": {"method": "r²SCAN", "program": "dft", "energy_above_hull_meV_per_atom": 42, "magnetic_order": "none"}, "notes_on_the_results": {"notes": ["Every transition is moved up by 0.52 eV, which makes the least direct gap 3.67 eV, as in HSE06. The band gap in HSE06 is 3.42 eV, and without phonons nothing is absorbed between the two.", "The transition across r²SCAN's least direct gap, at a point near k = (0.29, 0.4, 0.52), is allowed: its Kane energy 2|p|²/m is 2.02 eV, as a mean over polarisations (0.35 across c and 5.4 along c).", "The polarisations' onsets lie close together: their spread, from where one reaches 1 per μm to where all do, is 0.01 eV.", "Up to 11 eV, the mean ε₂, smoothed by 0.1 eV, has peaks of 7.0 at 4.5 eV, 3.0 at 6.1 eV, 3.2 at 8.0 eV and 1.8 at 10.0 eV.", "Spin–orbit coupling, which is left out, narrows the least direct gap by 0.11 eV, and may move the onsets by as much.", "The remaining notes are on the crystal's structure and ground state.", "The crystal's relaxation began in space group P-1 with 10 atoms in the primitive cell, and ended within 0.03 Å of the higher symmetry of space group R-3."]}, "run_times": {"this_property": ["HSE06 single point with band energies (10 atoms, 60 k-points, bands at 13 k-points): 35 s on 16 vCPUs (Intel Xeon).", "r²SCAN single point with independent-particle optics (10 atoms, 96 k-points, 83 bands, k·p interpolation between the k-points): 49 s on 4 vCPUs (Intel Xeon).", "r²SCAN single point with independent-particle optics (10 atoms, 96 k-points, 1 k-point for the optics, 18 empty bands): 23 s on 4 vCPUs (Intel Xeon).", "Together these used 14 vCPU-minutes."]}}